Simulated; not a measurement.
{"formula": "K2CO3", "space_group": "C2/c", "property": "point defect", "of": {"defect": "interstitial Cu"}, "method": {"name": "HSE06 supercell at one k-point, with the atoms held where r²SCAN left them after a search in PBEsol, and corrected for its size", "program": "VASP 6.6.1, with our DFT code for the band gap and the permittivities, and pydefect 0.10.1 for the correction"}, "notes": ["Charges from +3 to −1 were calculated, in a supercell of 60 atoms whose images lie 9.5 Å apart. There, at one mean-value k-point, away from Γ, VASP relaxed ten defect structures with PBEsol, and then, with r²SCAN, the best at each charge that the defect held. A relaxation stops, often at its first step in the second functional, once it is predicted to gain under 4 meV more in the first or 8 meV in the second, and that gain is counted. One that runs out of steps may have up to 50 meV left. The size correction (after Kumagai and Oba) uses a static permittivity of 5.9 to 7.9 by axis.", "Where Cu has a partly filled d or f shell, its levels are less sure, since its structures and spins come from semilocal functionals, and a hybrid too can misplace such a shell.", "Only its likeliest places were calculated, so a lower one may have been missed. Only the nearest neighbours are listed, so longer bonds may be left out.", "The remaining notes are on the crystal's structure and ground state.", "The gap in r²SCAN is typically 20 to 30% too narrow, by our tests."], "caution": "Some of these results are doubtful; see the notes after them.", "structure": {"cell": {"a": 5.592, "b": 10.033, "c": 6.752, "beta": 100.83}, "sites": [["K", "4a", 0, 0, 0], ["K", "4e", 0, 0.3344, 0.25], ["C", "4e", 0, 0.6681, 0.25], ["O", "4e", 0, 0.7969, 0.25], ["O", "8f", 0.1719, 0.3959, 0.6872]], "relaxed_in": "r²SCAN", "starting_structure": "a calculated one from the Materials Project"}, "values": {"host_band_gap_eV": 5.79, "stable_charges": [1, -1], "transition_levels": [{"charges": "+1/-1", "above_valence_band_eV": 3.87, "below_conduction_band_eV": 1.92}]}, "ground_state": {"method": "r²SCAN", "program": "our DFT code", "energy_above_hull_meV_per_atom": 0, "magnetic_order": "none"}, "notes_on_the_results": {"notes": ["VASP then ran HSE06 on three of the defect's structures and on the perfect cell, with the atoms held. Those are the states that were stable in r²SCAN or might become so, with any other spin that lay lowest in PBEsol but that neither of the two could hold, and the hybrid hasn't tested any other charge. The valence-band top is the perfect cell's highest level, moved by r²SCAN's step from its k-point to the true top, and the gap of 5.8 eV is HSE06's by our DFT code.", "As the Fermi level rises through the gap, the defect's charge goes from +1 to −1. (+1/−1) lies 3.87 eV above the valence-band top and 1.92 eV below the conduction-band bottom. It takes more than one electron at once (negative U), and there the charge 0 lies 0.20 eV higher.", "Counting from the valence-band top, the study from r²SCAN's energies, in the same gap, has (+1/−1) at 3.74 eV.", "At a charge of +1, it has 2 O at 1.84 Å. At a charge of −1, it has 1 C at 2.23 Å, 3 O at 2.59 to 2.69 Å and 4 K at 2.89 to 3.10 Å, and one O atom has moved 1.8 Å away from it.", "HSE06 often makes so wide a gap too narrow, by a few tenths of an eV or, in the widest, by over 2 eV, so levels may lie further from one edge or both than is given, and one just inside the true gap may be missed.", "Another form of this crystal is 2 meV per atom lower, so this one may be unstable to a distortion that this supercell can't hold."], "on_the_method": {"known_error": "This sort of defect wasn't checked systematically, but donors' levels deeper than 0.1 eV were 0.3 eV from measured ones on average, and anion vacancies' 0.5 eV."}}, "run_times": {"this_property": ["Our DFT code, r²SCAN single point (12 atoms, 48 k-points): 5 s on 4 vCPUs (AMD EPYC).", "Our DFT code, HSE06 single point with band energies (12 atoms, 30 k-points, bands at 1 k-point): 27 s on 16 vCPUs (AMD EPYC).", "Our DFT code, r²SCAN single point with band energies (12 atoms, 108 k-points, bands at 4 k-points): 6 s on 4 vCPUs (AMD EPYC).", "Our DFT code, r²SCAN DFPT Γ-point phonons, permittivity and Born charges with their ground state (12 atoms, 48 k-points, further k-points of its own for the field's response): 20 s on 16 vCPUs (AMD EPYC).", "pydefect, finite-size charge corrections, 12 runs: 2 to 3 s each on 4 vCPUs (AMD EPYC), summing to 33 s.", "Its runs, timed or not, include those on the perfect crystal, and the semilocal search for the defect's structures."]}}